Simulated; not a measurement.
{"material": "amorphous Sn₇₆Mg₁₉Ga₅ oxide", "nominal_atomic_percent": {"Ga": 1.8, "Mg": 6.82, "O": 64.09, "Sn": 27.29}, "how_its_cells_were_made": "The learned potential PET-MAD-S 1.6 cooled 6 melts of about 102 atoms (starting temperature 3300 to 3700 K) at 73 to 240 K/ps, with its pressure corrected to DFT's, to 45% of their starting temperature, and then to 300 K in a few ps. VASP, in r²SCAN+rVV10 without spin, then relaxed each glass's atoms and volume at 0 K. Springs kept the hot anions from pairing. So fast a quench leaves more disorder than a real glass has, and the composition may really crystallise or unmix.", "cell": "Number 5 of 6. One cell's values scatter about the glass's.", "atoms_in_the_cell": {"Ga": 2, "Mg": 7, "O": 66, "Sn": 28}, "structure": {"method": "A learned potential's quench, last relaxed in r²SCAN+rVV10 by our DFT code.", "cubic_cell_side_angstrom": 10.964, "positions_angstrom": {"Ga": [[6.65, 1.5, 0.86], [0.6, 10.18, 3.13]], "Mg": [[6.86, 1.62, 7.04], [3.9, 9.21, 4.28], [9.15, 2.7, 2.2], [8.75, 6.63, 10.43], [0.09, 4.73, 9.41], [5.13, 0.88, 9.09], [10.83, 7.65, 1.06]], "O": [[1.59, 0.47, 2.13], [3.98, 7.24, 3.63], [1.59, 6.23, 5.48], [5.7, 9.86, 4.81], [10.0, 1.33, 0.96], [10.62, 6.4, 10.38], [9.68, 10.81, 9.0], [3.94, 9.62, 2.29], [2.92, 10.85, 5.13], [1.69, 7.79, 1.72], [6.29, 7.65, 6.16], [10.37, 9.54, 1.88], [1.7, 8.99, 8.23], [7.09, 5.72, 10.53], [9.03, 5.93, 6.79], [2.99, 10.05, 10.87], [5.96, 2.69, 8.52], [8.58, 7.26, 1.34], [5.53, 8.04, 0.44], [7.41, 3.54, 6.33], [0.81, 0.79, 10.09], [1.9, 2.73, 4.9], [10.9, 8.24, 6.57], [7.08, 2.04, 2.59], [8.93, 7.8, 8.69], [3.3, 4.31, 8.22], [1.28, 0.38, 7.36], [8.25, 9.63, 10.71], [5.1, 3.37, 4.27], [4.16, 5.3, 5.95], [4.67, 2.03, 6.52], [6.65, 5.43, 4.55], [0.13, 6.11, 3.43], [9.22, 2.32, 4.19], [0.95, 6.06, 8.13], [5.08, 1.04, 0.12], [3.27, 8.41, 6.1], [6.48, 8.35, 8.59], [6.65, 10.68, 1.66], [3.27, 1.58, 9.13], [2.67, 4.98, 3.24], [0.07, 3.27, 7.99], [4.49, 1.07, 3.18], [4.0, 7.03, 8.37], [4.97, 4.08, 10.59], [4.2, 10.28, 8.26], [10.95, 10.76, 4.84], [7.76, 2.63, 0.03], [6.25, 5.24, 8.11], [8.4, 4.41, 2.86], [10.48, 4.49, 5.4], [0.16, 8.89, 10.42], [7.03, 1.32, 5.15], [9.23, 1.66, 6.94], [0.14, 3.33, 2.29], [8.86, 4.33, 8.92], [5.79, 5.54, 2.14], [8.24, 10.32, 3.8], [1.25, 3.62, 10.51], [6.84, 0.29, 8.43], [1.5, 8.84, 4.13], [2.93, 2.32, 0.94], [8.84, 7.34, 4.43], [3.38, 6.48, 0.16], [6.75, 8.06, 3.08], [8.37, 9.85, 6.45]], "Sn": [[0.92, 2.11, 0.94], [8.01, 9.74, 8.54], [6.37, 0.32, 3.56], [10.13, 10.49, 0.08], [3.59, 1.76, 4.88], [10.46, 6.59, 5.43], [0.91, 4.12, 3.93], [9.33, 3.84, 6.95], [7.19, 8.82, 1.26], [2.38, 10.71, 9.05], [7.03, 3.91, 9.67], [4.67, 5.33, 3.91], [7.7, 6.23, 2.97], [5.01, 3.92, 7.14], [1.49, 9.67, 6.09], [7.45, 8.79, 4.91], [2.72, 6.13, 7.18], [7.39, 6.74, 7.59], [5.25, 5.97, 0.28], [0.12, 7.79, 8.74], [7.25, 3.34, 4.28], [2.01, 6.94, 3.51], [3.6, 0.46, 1.43], [9.13, 0.58, 5.16], [3.43, 8.33, 0.87], [4.75, 8.58, 7.45], [3.18, 3.32, 10.04], [10.78, 1.35, 8.27]]}}, "density": {"method": "The volume that VASP's r²SCAN+rVV10 gave after the learned potential's quench.", "known_error": "It was 4% from the measured density (root mean square) in 45 oxide glasses and dense films.", "g_per_cm3": 5.91}, "thermal_conductivity": {"method": "Calculated by the harmonic theory of Allen and Feldman, in r²SCAN+rVV10 without spin, by our plane-wave PAW DFT code. That relaxed the cell's atoms again at its volume, to 0.003 eV/Å, and found its force constants by perturbation theory, at 500 eV and Γ. They were interpolated to 4×4×4 wavevectors, with the long-ranged forces of the Born charges. A mode's diffusivity sums its couplings to the others by the heat flux, and we gave that sum's delta function a Gaussian's standard deviation of 1.1 meV, which is four spacings of the lower half of the modes. The modes have Bose–Einstein statistics, and the structure is frozen at every temperature. Anharmonicity, the long free paths of sound waves, any electrons' heat and a film's interfaces are left out.", "known_error": "It usually reads low, and it failed its check on films. For about 55 bulk oxide glasses at room temperature, it gave a median 0.8 of the measured value, and 0.65 to 1.1 for eight in ten. About a quarter of those were measured as diffusivities, which we multiplied by our own heat capacities. For 19 oxide and nitride films the median was 0.8 too, but that range was 0.5 to 1.6, and it predicted the changes between one laboratory's films no better than assuming none. In–Zn and In–Ga–Zn oxides read 0.45 to 0.75, and no oxide of Hf or Zr could be checked. Other temperatures are nearly unchecked, and the cold values can be much lower still, as Si₃N₄'s was at 100 K.", "at_300_k_w_per_m_k": 0.79, "along_x_y_and_z_at_300_k_w_per_m_k": [0.773, 0.839, 0.757], "by_temperature_w_per_m_k": {"100 K": 0.421, "150 K": 0.565, "200 K": 0.667, "250 K": 0.739, "300 K": 0.79, "400 K": 0.853, "500 K": 0.888, "600 K": 0.908}}, "dielectric_response": {"method": "Perturbation theory in r²SCAN+rVV10 by our DFT code, on a shifted 2×2×2 mesh, with the ions' part from the harmonic modes at Γ. One soft mode can dominate that part in a cell.", "known_error": "These weren't themselves checked against measurements. In 356 oxide cells both constants were a median 2% above those of a method in VASP, whose static constant erred by about 25% against measured oxides. That one was 1.6 to 1.8 times too high for five of nine films with much La or Zr, and only 0.4 to 0.6 of the four highest measured constants, those of Nb₂O₅, SrTa₂O₆, LaLuO₃ and a bismuth borate.", "electronic_dielectric_constant": 3.95, "static_dielectric_constant": 12.7, "mean_born_charges_e": {"Ga": 2.95, "Mg": 2.16, "O": -2.0, "Sn": 3.97}}, "notes_on_the_results": {"remarks": ["1 of the 6 melts showed Bragg peaks at first, and ended amorphous only when cooled again, faster."]}, "run_times": ["r²SCAN+rVV10 relaxation, perturbation theory with a field and Allen–Feldman sums in our DFT code (103 atoms): 649 s on 16 vCPUs (AMD EPYC)."]}